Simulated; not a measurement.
{"formula": "Ba8P4OF2", "space_group": "I4/mmm", "property": "phonon spectrum", "method": {"name": "harmonic phonons by finite displacements in r²SCAN+rVV10", "program": "Our DFT code for the forces and phonopy 4.13 for the interpolation, with our own scripts for the force constants and sums", "known_error": "In our tests of r²SCAN, 11 of 136 crystals with a measured structure had an imaginary mode, and in 7 crystals whose lowest mode was at 20i to 73i cm⁻¹, VASP's lay within 9 cm⁻¹ of it."}, "notes": ["The force constants are from frozen waves at 4 distinct wavevectors, on a superlattice that is at least 10 Å across.", "The LO–TO splitting is from Born charges and ε∞ found by perturbation theory in our DFT code with r²SCAN.", "The optical frequencies at Γ are without the shift of the longitudinal modes.", "The zone's boundary is listed only where a wave doubles the cell.", "The dispersion's lines are in the reciprocal axes of the conventional cell, and run from Γ up to the wave that doubles the primitive cell. A point with * is interpolated, which is least sure for the lowest branches, and can make a real mode imaginary. At ζ = 0 the longitudinal modes have their shift for that direction. A mode with * that lies below the lowest calculated one may be the interpolation's own error.", "A negative frequency is an imaginary one.", "Wavevectors q are in the reciprocal axes of the conventional cell."], "caution": "Some of these results are doubtful; see the notes after them.", "values": {"has_imaginary_modes": true, "most_imaginary_frequency_cm-1": -132, "most_imaginary_at": "Γ", "highest_frequency_cm-1": 442, "optical_frequencies_at_gamma_cm-1": [-132, -13, -13, 13, 13, 17, 21, 21, 21, 52, 52, 58, 58, 66, 66, 69, 83, 91, 91, 96, 96, 105, 105, 108, 113, 115, 115, 119, 119, 126, 185, 206, 232, 232, 236, 239, 239, 259, 291, 291, 311, 317], "highest_longitudinal_frequency_at_gamma_cm-1": 327, "frequencies_at_zone_boundary_cm-1": {"q = (1/2, 0, 1/2)": [-125, 26, 28, 30, 34, 34, 41, 44, 48, 54, 57, 60, 68, 78, 84, 84, 91, 92, 99, 101, 101, 102, 106, 106, 117, 129, 129, 129, 148, 149, 154, 164, 170, 193, 206, 212, 222, 235, 235, 257, 257, 303, 303, 310, 435], "q = (0, 0, 1)": [-105, -10, -10, 10, 10, 13, 13, 16, 16, 17, 21, 40, 44, 52, 52, 58, 58, 66, 66, 92, 92, 92, 96, 96, 105, 105, 107, 115, 115, 116, 119, 119, 132, 209, 226, 232, 232, 239, 239, 260, 261, 291, 291, 311, 327], "q = (1/2, 1/2, 0)": [-63, -33, -30, -25, -16, 17, 32, 43, 47, 52, 66, 66, 67, 67, 72, 81, 81, 86, 89, 100, 100, 118, 125, 127, 128, 131, 139, 139, 156, 157, 157, 158, 176, 183, 197, 212, 212, 235, 235, 270, 270, 298, 298, 442, 442]}, "dispersion_cm-1": {"(ζ, 0, 0)": {"ζ = 0": [-132, -13, 0, 0, 0, 13, 13, 17, 20, 21, 21, 35, 52, 54, 58, 58, 66, 66, 69, 83, 91, 94, 96, 103, 105, 108, 113, 115, 115, 119, 119, 126, 179, 185, 206, 232, 236, 239, 239, 244, 259, 291, 311, 317, 321], "ζ = 1/6*": [-136, -9, -5, 11, 19, 19, 29, 33, 38, 41, 48, 51, 56, 56, 57, 60, 72, 72, 86, 92, 95, 98, 107, 107, 111, 112, 114, 120, 122, 128, 132, 134, 179, 187, 201, 229, 232, 237, 238, 241, 263, 295, 308, 311, 355], "ζ = 1/2*": [-125, 26, 28, 29, 34, 34, 41, 45, 48, 51, 60, 62, 63, 82, 84, 84, 87, 94, 99, 101, 101, 102, 106, 106, 117, 129, 129, 129, 147, 150, 155, 162, 171, 193, 206, 212, 222, 235, 235, 257, 257, 303, 303, 310, 435], "ζ = 1": [-105, -10, -10, 10, 10, 13, 13, 16, 16, 17, 21, 40, 44, 52, 52, 58, 58, 66, 66, 92, 92, 92, 96, 96, 105, 105, 107, 115, 115, 116, 119, 119, 132, 209, 226, 232, 232, 239, 239, 260, 261, 291, 291, 311, 327]}, "(ζ, ζ, 0)": {"ζ = 0": [-132, -13, 0, 0, 0, 13, 13, 17, 20, 21, 21, 35, 52, 54, 58, 58, 66, 66, 69, 83, 91, 94, 96, 103, 105, 108, 113, 115, 115, 119, 119, 126, 179, 185, 206, 232, 236, 239, 239, 244, 259, 291, 311, 317, 321], "ζ = 1/8*": [-135, -23, -18, 18, 20, 26, 32, 34, 36, 40, 49, 52, 53, 59, 63, 63, 71, 74, 84, 92, 98, 102, 108, 110, 112, 117, 118, 121, 123, 124, 131, 133, 175, 187, 199, 228, 232, 235, 238, 241, 265, 308, 310, 312, 348], "ζ = 1/4*": [-119, -25, -22, 27, 29, 35, 38, 41, 42, 43, 53, 56, 68, 72, 77, 78, 82, 92, 92, 99, 104, 105, 116, 123, 124, 125, 133, 136, 137, 138, 149, 159, 166, 188, 189, 216, 223, 233, 236, 250, 270, 303, 303, 367, 391], "ζ = 1/2": [-63, -33, -30, -25, -16, 17, 32, 43, 47, 52, 66, 66, 67, 67, 72, 81, 81, 86, 89, 100, 100, 118, 125, 127, 128, 131, 139, 139, 156, 157, 157, 158, 176, 183, 197, 212, 212, 235, 235, 270, 270, 298, 298, 442, 442]}, "(0, 0, ζ)": {"ζ = 0": [-104, -13, -13, 0, 0, 0, 13, 13, 17, 21, 21, 21, 52, 52, 58, 58, 66, 66, 70, 83, 91, 91, 96, 96, 105, 105, 108, 114, 115, 115, 119, 119, 134, 206, 229, 232, 232, 239, 239, 259, 263, 291, 291, 311, 327], "ζ = 1/2*": [-105, -12, -12, 6, 6, 13, 13, 17, 19, 19, 21, 21, 52, 52, 58, 58, 60, 66, 66, 88, 92, 92, 96, 96, 105, 105, 108, 115, 115, 115, 119, 119, 133, 208, 227, 232, 232, 239, 239, 260, 262, 291, 291, 311, 327], "ζ = 1": [-105, -10, -10, 10, 10, 13, 13, 16, 16, 17, 21, 40, 44, 52, 52, 58, 58, 66, 66, 92, 92, 92, 96, 96, 105, 105, 107, 115, 115, 116, 119, 119, 132, 209, 226, 232, 232, 239, 239, 260, 261, 291, 291, 311, 327]}}, "density_of_states": {"bin_width_cm-1": 25, "percent_of_modes": [4, 12, 12, 11, 13, 11, 6, 4, 4, 6, 4, 1, 4, 1, 1, 1, 1, 1], "percent_imaginary": 5.4}, "mean_frequency_cm-1": null, "zero_point_energy_meV_per_atom": null, "vibrational_entropy_J_per_K_mol_atoms": null, "isochoric_heat_capacity_J_per_K_mol_atoms": null}, "structure": {"cell": {"a": 5.038, "c": 35.313}, "sites": [["Ba", "4c", 0, 0.5, 0], ["Ba", "4d", 0, 0.5, 0.25], ["Ba", "4e", 0, 0, 0.0861], ["Ba", "4e", 0, 0, 0.3457], ["P", "4e", 0, 0, 0.1788], ["P", "4e", 0, 0, 0.4352], ["O", "2a", 0, 0, 0], ["F", "4e", 0, 0, 0.2733]], "relaxed_in": "r²SCAN+rVV10", "starting_structure": "a calculated one from the Open Quantum Materials Database"}, "ground_state": {"method": "r²SCAN+rVV10", "program": "our DFT code", "energy_above_hull_meV_per_atom": 53, "magnetic_order": "none"}, "notes_on_the_results": {"notes": ["There are imaginary modes at 4 of the 4 wavevectors that were calculated. The lowest calculated mode is 132i cm⁻¹ at Γ. It has 89% of its kinetic energy on O, and moves the atoms mostly along c. O moves furthest. So the crystal would distort at 0 K, unless zero-point motion prevents it. Heat can make such a structure stable, which harmonic phonons can't show.", "The sums over the modes don't count as values, since they need every mode to be real. With every imaginary mode, which is 5.4% of all, taken as a real one of the same size, the sums over the zone give a mean frequency of 134 cm⁻¹, a zero-point energy of 24.9 meV per atom, and at 298 K an entropy of 43.6 and a heat capacity of 23.8 J/(K·mol of atoms). The lowest gap in the spectrum runs from 271 to 291 cm⁻¹.", "The remaining notes are on the crystal's structure and ground state.", "At its size, the gap in r²SCAN+rVV10 is typically 20 to 40% too narrow, by our tests, and can be under half the real one."]}, "run_times": {"this_property": ["Our DFT code, r²SCAN+rVV10 single point, 48 runs: from 10 s (15 atoms, 200 k-points) to 2.0 min (30 atoms, 100 k-points) on 16 vCPUs, summing to 46 min.", "Our DFT code, r²SCAN DFPT permittivity and Born charges with their ground state (15 atoms, 128 k-points, further k-points of its own for the field's response): 68 s on 16 vCPUs (AMD EPYC).", "phonopy, phonon spectrum and thermal properties from given force constants (15 atoms): 9 s on 4 vCPUs (Intel Xeon).", "phonopy, phonon density of states from given force constants (15 atoms): 4 s on 4 vCPUs (Intel Xeon).", "phonopy, phonon dispersion from given force constants (15 atoms): 2 s on 4 vCPUs (Intel Xeon).", "Together these used 13 vCPU-hours."]}}